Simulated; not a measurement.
{"formula": "NbAgAu", "space_group": "P4/nmm", "property": "plasma frequency and Fermi velocity", "method": {"name": "r²SCAN", "program": "The DFT code and BoltzTraP2 26.3.1", "known_error": "In our tests on 28 metals, its plasma frequencies missed the measured ones by 13% in the median and were mostly too high, most of all in the magnets Fe and FeSn, at 1.7 and 2.6 times the measured."}, "notes": ["BoltzTraP2 interpolated the bands from 200 irreducible k-points. The sums over the Fermi surface are at 300 K, without spin–orbit coupling. The plasma frequency is Drude's, unscreened. All electrons are taken to have one mean free path λ, which isn't calculated. Correlations that make electrons heavier are left out."], "structure": {"origin_choice": 2, "cell": {"a": 2.853, "c": 12.903}, "sites": [["Nb", "2c", 0.25, 0.25, 0.0879], ["Ag", "2c", 0.25, 0.25, 0.4182], ["Au", "2c", 0.25, 0.25, 0.749]], "relaxed_in": "r²SCAN", "starting_structure": "a calculated one from the Alexandria database"}, "values": {"plasma_frequency_eV": 5.02, "rms_fermi_velocity_1e5_m_per_s": 6.92, "resistivity_times_mean_free_path_1e-16_ohm_m2": 14.6, "lowest_plasma_frequency_eV": 4.04, "highest_plasma_frequency_eV": 5.45, "resistivity_times_mean_free_path_along_best_axis_1e-16_ohm_m2": 12.5, "resistivity_times_mean_free_path_along_worst_axis_1e-16_ohm_m2": 22.4}, "ground_state": {"method": "r²SCAN", "program": "dft", "energy_above_hull_meV_per_atom": 22, "magnetic_order": "none"}, "notes_on_the_results": {"notes": ["The plasma frequency is 5.45 eV in the ab plane and 4.04 along c, with a root mean square of 5.02. On their own k-mesh, these sums have 0.35 states per eV and atom at the Fermi level.", "The resistivity times λ is 12.5 × 10⁻¹⁶ Ω m² in the ab plane and 22.4 along c, with a harmonic mean of 14.6.", "The remaining notes are on the crystal's structure and ground state.", "The crystal's relaxation began in space group Cmme with 6 atoms in the primitive cell, and ended within 0.03 Å of the higher symmetry of space group P4/nmm."]}, "run_times": {"this_property": ["r²SCAN single point with band energies, 3 runs (6 atoms, 392 k-points): from 13 s (bands at 84 k-points) to 30 s (bands at 320 k-points) on 4 vCPUs (AMD EPYC), summing to 63 s.", "BoltzTraP2, band interpolation and Boltzmann transport, 2 runs (6 atoms, 6 bands): 13 s (200 irreducible k-points) and 15 s (84 irreducible k-points) on 4 vCPUs (AMD EPYC).", "Together these used 6.1 vCPU-minutes."]}}